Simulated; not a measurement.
{"property": "capture of carriers at a defect's level", "host": "wurtzite AlN", "formula": "AlN", "space_group": "P6_3mc", "defect": "a vacancy of Al next to a vacancy of N", "symbol": "v_Al–v_N", "level": "(+2/+1)", "series": ["Capture at the levels of v_Al–v_N in wurtzite AlN", "Capture at the (+2/+1) level of v_Al in wurtzite AlN, alone and with a neighbouring defect", "Capture at the (+2/+1) level of v_N in wurtzite AlN, alone and with a neighbouring defect"], "method": "Every value is calculated by DFT, and not measured, in our plane-wave PAW DFT code. Each is under its method's name: the screened hybrid HSE06; DD-r²SCAN, which is r²SCAN with a share of 1/ε∞ = 0.236 of unscreened exact exchange; the middle-range hybrid HISS; or plain r²SCAN, whose gap is too narrow. The cell has 160 sites, on r²SCAN's lattice, with one mean-value k-point and smooth cutoffs centred on 480 eV (HSE06 and HISS) and 510 eV (DD-r²SCAN and r²SCAN). Each charge's start came from a search of many sites, shapes and spins in r²SCAN and HSE06, on an earlier build. HSE06 relaxed those starts. To find two states that a downhill path joins, one charge's structure is then given the other charge and relaxed. Each method relaxed both states at those spins, and followed each along the line through the minima, with closed shells kept unpolarised. Lower electronic states were searched for at both minima's structures, and not at the other points. The points take a looser SCF tolerance than the default, which moved a test's energy by under 0.2 meV. Where the carrier leaves its orbital on the defect, the difference of the two curves is extended as a straight line. Levels have Kumagai and Oba's correction (Phys. Rev. B 89, 195205), and count from that method's own band edges. The ions beyond the cell are added, as a second vibration that a point charge displaces, to the relaxation energies, Huang–Rhys factors, light, barriers and cross-sections. Cross-sections follow Alkauskas, Yan and Van de Walle (Phys. Rev. B 90, 075202), on each method's anharmonic curves. All take HSE06's electron–phonon coupling with the bands within 26 meV of the edge, uncorrected for the cell's charge, and a point charge's Sommerfeld factor at HSE06's harmonic mean mass. That analysis is by our own code. There is no spin–orbit coupling, dispersion term, vibrational entropy or narrowing of the gap by vibrations.", "lab_check": {"result": "This kind missed most of the marks that were set before it was compared with measurements. Only its levels passed. The figures are HSE06's, mostly for Si, Ge and GaN, and no gate oxide or silicon nitride was checked.", "levels": "Passed in HSE06 and DD-r²SCAN, and missed in the other two. 55 of 57 were found, and missed by 0.13 eV on average (10% of the gap), and by up to 0.67. DD-r²SCAN's missed by 0.13, HISS's by 0.18 and r²SCAN's by 0.28. Differences within a host missed by 0.14 eV, which is 90% of their mean size, though those over 0.2 eV had the right sign in 93% of pairs. The only three in oxides (Ga₂O₃ and ZnO) were all about 0.4 eV too shallow (34 to 71% of their depth). HSE06's gaps of GaN and AlN are 8% too narrow, and the other hybrids' 5 to 16% too wide. Oxides' gaps may be further off.", "relaxation_energies": "Missed. 20 were too large by 0.17 eV on average (53% of the measured mean), as an offset and not a factor, and the other hybrids' were larger still. In GaN about 0.07 eV of that comes from how the measured ones are defined. Changes within a host were good to 28%, and those over 0.1 eV had the right sign in 96% of pairs. Ten phonon energies were 37% too low, largely as they leave out the ions beyond the cell.", "light": "Missed. All 16 energies were too low, by 0.45 eV on average (17%; DD-r²SCAN's missed by 12% and HISS's by 11%) and by up to 1.3 in ZnO, though changes over 0.2 eV within a host all had the right sign. Ten widths in GaN were within 11% on average, but their order was unreliable.", "cross_sections": "Missed badly. 30 of 44 got a value. The 16 that release under three times their relaxation energy were off by a median factor of 10, and by up to 10⁵. The other 14 were off by a median factor of about 6,000, and by up to 10¹⁰ or more, nearly all too low, as were all 7 at attractive centres.", "barriers": "Missed. The cross-sections' own had a value for only 11, which missed by 0.02 eV on average, or as much as their size. Of the 16 classical barriers on the curves, 8 were under 0.1 eV, and the rest were 0.12 to 2.3 eV. So a high barrier or a small cross-section here doesn't show that the real capture is slow."}, "known_error": "A random sample, of 69 levels of 25 defects, was repeated in HSE06 in a cell about twice as large, at one k-point. In gaps over 2 eV the levels moved by 0.3% of the gap on average, the relaxation energies by 1.5% of their mean and the barriers by 5% of theirs. In narrower gaps those were 1.3%, 7% and 27%, the last mostly in a few cases. Cross-sections typically moved under twofold, but at worst by over 10⁵ (in Ge). By the later, fuller set of those repeats, about one in nine distances between the minima, and one in seven Huang–Rhys factors, moved by 10% or more. Searching 26 crossings in all coordinates changed their barriers by about 20% of their mean, and lowered 5 by over 0.1 eV. In a small cell, VASP's HSE06 repeated 172 sums of the two relaxation energies to 0.3% of their mean in the wider gaps, and to 0.5% in the narrower. In one more it ended in another electronic state, and was 55% higher. A barrier that rests on an extended curve is rough. Searching 61 defects again, with three times the random moves, found a lower state at 7 of their 183 stable charges (4%).", "definitions": "Q is the mass-weighted distance along the straight line from the higher charge's minimum (x = 0) to the lower's (x = 1). A charge's relaxation energy is its energy at the other's structure above its own minimum. Its phonon energy is from the cell's curvature along Q about that minimum, and its Huang–Rhys factor counts the phonons in its relaxation. A barrier on the curves is the least classical energy at which the two states meet, with the carrier at its band's edge. Tunnelling or a crossing off the line can make a real activation energy far lower, and a repulsive centre's field adds to it. Marcus's is (released − λ)²/4λ, for the mean relaxation energy λ, where the two are within twofold. A capture is inverted if it releases more than the final charge's relaxation energy. Light's energies are vertical ones, between the level and that band's edge. They're given where they lie in the gap and both charges keep the carrier on the defect, and don't show that it glows. A width is at half height, for a Gaussian. It takes one vibration along the line for all those in the cell, and so is narrower than they would give wherever soft and stiff ones both take part. A cross-section is for direct capture by many phonons alone, into one final structure, and is the coefficient over √(3kT/m), with the density-of-states mass. It leaves out capture through excited or hydrogen-like states, other vibrations, Auger capture and light, so a real one can be far larger. The carrier is taken to be in its band, though many oxides trap holes by themselves. A host's atom between the sites, with an empty site beside it, has sometimes just swung aside by about 1 Å, with its bonds whole. A small v is a vacancy.", "notes_with_values_in_HSE06_unless_they_name_another_method": ["Some of these results are doubtful; see the notes after them."], "band_gap_eV": {"HSE06": 5.59, "DD-r²SCAN": 6.65, "HISS": 6.62, "r²SCAN": 4.91}, "level_above_valence_band_eV": {"HSE06": 1.19, "DD-r²SCAN": 1.76, "HISS": 1.71, "r²SCAN": 0.67}, "distance_between_the_minima_u½Å": {"HSE06": 1.24, "DD-r²SCAN": 1.25, "HISS": 1.27, "r²SCAN": 1.1}, "longest_move_of_an_atom_Å": {"HSE06": 0.11, "DD-r²SCAN": 0.11, "HISS": 0.12, "r²SCAN": 0.1}, "part_of_each_relaxation_energy_from_ions_beyond_the_cell_eV": 0.2, "states": [{"charge": 2, "net_spin_μB": 0, "structure_in_HSE06": "A 4-fold site of N is empty. A 4-fold site of Al is empty. The two empty sites are 1.89 Å apart. Of the host's other atoms, these have drawn together: Al–N from 3.08 to 2.22 Å.", "relaxation_energy_eV": {"HSE06": 0.64, "DD-r²SCAN": 0.78, "HISS": 0.87, "r²SCAN": 0.5}, "phonon_energy_meV": {"HSE06": 54, "DD-r²SCAN": 58, "HISS": 59, "r²SCAN": 51}, "Huang_Rhys_factor": {"HSE06": 9.9, "DD-r²SCAN": 12.0, "HISS": 13.0, "r²SCAN": 7.7}}, {"charge": 1, "net_spin_μB": 1, "structure_in_HSE06": "A 4-fold site of N is empty. A 4-fold site of Al is empty. The two empty sites are 1.89 Å apart. Of the host's other atoms, these have drawn together: Al–N from 3.08 to 2.25 Å.", "relaxation_energy_eV": {"DD-r²SCAN": 0.83, "HISS": 0.9, "r²SCAN": 0.54}, "phonon_energy_meV": {"HSE06": 58, "DD-r²SCAN": 61, "HISS": 62, "r²SCAN": 55}, "Huang_Rhys_factor": {"HSE06": 10.0, "DD-r²SCAN": 12.0, "HISS": 13.0, "r²SCAN": 8.0}}], "electron_capture": {"reaction": "v_Al–v_N(+2) + e⁻ → v_Al–v_N(+1)", "centre": "attractive", "energy_released_eV": {"HSE06": 4.41, "DD-r²SCAN": 4.89, "HISS": 4.91, "r²SCAN": 4.24}, "barrier_rests_on_an_extended_curve_in": "HSE06, DD-r²SCAN, HISS and r²SCAN", "barrier_on_the_curves_eV": {"HSE06": "over 2.5", "DD-r²SCAN": "over 2.5", "HISS": "over 2.5", "r²SCAN": "over 2.5"}, "Marcus's_barrier_eV": {"HSE06": "over 2.5", "DD-r²SCAN": "over 2.5", "HISS": "over 2.5", "r²SCAN": "over 2.5"}, "emitted_light_eV": {"HSE06": 3.7, "DD-r²SCAN": 4.06, "HISS": 4.01, "r²SCAN": 3.7}, "its_width_at_0_K_eV": {"DD-r²SCAN": 0.54, "HISS": 0.59, "r²SCAN": 0.44}, "absorbed_light_that_frees_the_carrier_eV": {"HSE06": 5.05, "DD-r²SCAN": 5.67, "HISS": 5.79, "r²SCAN": 4.74}, "doubts_on_the_cross_section": "In HSE06 the capture releases over three times its relaxation energy, where one vibration gives far too little, and other routes usually take over. An attractive centre often captures much faster through its hydrogen-like states.", "direct_multiphonon_cross_section_at_300_K_cm²": {"HSE06": "under 1e-24", "DD-r²SCAN": "under 1e-24", "HISS": "under 1e-24", "r²SCAN": "under 1e-24"}, "in_HSE06": {"coupling_eV_per_u½Å": 0.0021, "coupling_taken_at": "v_Al–v_N(+1)", "Sommerfeld_factor_at_300_K": 22.0}}, "hole_capture": {"reaction": "v_Al–v_N(+1) + h⁺ → v_Al–v_N(+2)", "centre": "repulsive", "energy_released_eV": {"HSE06": 1.19, "DD-r²SCAN": 1.76, "HISS": 1.71, "r²SCAN": 0.67}, "barrier_rests_on_an_extended_curve_in": "DD-r²SCAN and HISS", "barrier_on_the_curves_eV": {"DD-r²SCAN": "0.3 to 0.5, by where the extension begins", "r²SCAN": 0.02}, "Marcus's_barrier_eV": {"HSE06": 0.1, "DD-r²SCAN": 0.28, "HISS": 0.19, "r²SCAN": 0.01}, "emitted_light_eV": {"HSE06": 0.55, "DD-r²SCAN": 0.98, "HISS": 0.83, "r²SCAN": 0.16}, "its_width_at_0_K_eV": {"HISS": 0.55}, "absorbed_light_that_frees_the_carrier_eV": {"HSE06": 1.89, "DD-r²SCAN": 2.59, "HISS": 2.61, "r²SCAN": 1.21}, "direct_multiphonon_cross_section_at_300_K_cm²": {"HSE06": 6.2e-21, "HISS": 3.5e-21}, "its_range_among_the_hybrids_in_decades": 0.2, "in_HSE06": {"coupling_eV_per_u½Å": 0.022, "coupling_taken_at": "v_Al–v_N(+1)", "Sommerfeld_factor_at_300_K": 0.0011, "coefficient_at_300_K_cm³_per_s": 5.8e-14, "cross_section_cm²": {"150 K": 6.3e-22, "450 K": 2.2e-20}, "its_activation_energy_near_300_K_eV": 0.08}}, "agreement_between_methods": {"the_level_lies": {"in the gap's lower half": "HSE06, DD-r²SCAN, HISS and r²SCAN"}, "the_lower_barrier_on_the_curves_is": {"the hole's": "HSE06, HISS and r²SCAN"}, "the_electron's_capture_is": {"inverted": "HSE06, DD-r²SCAN, HISS and r²SCAN"}, "the_hole's_capture_is": {"inverted": "HSE06, DD-r²SCAN, HISS and r²SCAN"}, "range_of_λ_among_the_hybrids_as_percent_of_its_mean": 28}, "atoms_in_HSE06": {"orbital_that_takes_the_carrier": "By Löwdin's projections at x = 0.5 and one k-point, which can make like atoms differ, it has 67% on N2 (mostly p) and 12% on N1 (mostly p), and 2% on the half of the atoms that is furthest from the defect.", "bonds_and_near_distances_that_change_most_Å_from_+2_to_+1": ["Al4–N2 1.886 → 1.800", "N2–N3 3.508 → 3.424", "N2–Al6 1.869 → 1.796", "N2–Al5 1.876 → 1.804", "N3–N1 3.335 → 3.405", "Al4–N4 1.875 → 1.915", "N5–Al6 1.889 → 1.926", "Al5–N6 1.874 → 1.909", "Al2–Al3 3.974 → 3.953"], "shortest_distances_between_a_vacancy's_neighbours_Å": ["N–N 3.34 → 3.35 (3.07 in the perfect crystal)", "N–N 3.34 → 3.41 (3.07 in the perfect crystal)", "N–N 3.51 → 3.42 (3.11 in the perfect crystal)", "Al–Al 3.77 → 3.77 (3.11 in the perfect crystal)", "Al–Al 3.97 → 3.95 (3.07 in the perfect crystal)", "Al–Al 3.98 → 3.97 (3.07 in the perfect crystal)"], "columns": "atom | place at x = 0, in Å from the defect's middle | move to x = 1, in Å | moments at x = 0 and 1, in μB | Bader charges likewise", "nearest_atoms": ["N1 | -0.77 0.45 2.27 | 0.03 0.02 0.10 | 0.00 0.04 | -2.33 -2.38", "N2 | -2.52 -0.57 -0.38 | 0.09 0.05 0.03 | -0.71 0.03 | -1.76 -2.39", "N3 | -0.78 2.48 -0.38 | 0.00 0.00 0.00 | 0.71 0.71 | -1.76 -1.77", "Al1 | 2.65 0.65 0.43 | -0.01 0.00 0.01 | 0.00 0.00 | 2.42 2.42", "Al2 | 0.77 -2.62 0.43 | -0.02 0.01 -0.01 | 0.00 0.00 | 2.42 2.42", "Al3 | 0.77 -0.45 -2.90 | -0.01 0.00 0.01 | 0.00 0.00 | 2.46 2.46", "N4 | -0.80 0.47 -2.82 | -0.01 0.00 -0.02 | 0.00 0.00 | -2.48 -2.48", "Al4 | -2.34 -0.45 -2.25 | 0.00 0.00 0.11 | -0.03 0.00 | 2.49 2.48", "N5 | -0.79 -3.16 -0.31 | -0.01 -0.01 0.00 | 0.00 0.00 | -2.48 -2.48", "Al5 | -3.91 0.48 0.33 | 0.07 -0.06 -0.04 | -0.03 0.00 | 2.49 2.48", "Al6 | -2.33 -2.28 0.33 | -0.01 0.09 -0.04 | -0.03 0.00 | 2.49 2.48", "N6 | -3.89 0.45 2.20 | 0.00 0.00 -0.01 | 0.00 0.00 | -2.48 -2.48"]}, "curves_in_HSE06": {"columns": "x | Q in u½Å | the cell's energy in eV above its own minimum, of v_Al–v_N(+2) | of v_Al–v_N(+1). Brackets mark a point that the curve leaves out, as one charge's electrons are changing their state there or before it, and a dash one that wasn't obtained.", "points": ["-2.21 | -2.73 | 2.588 | (3.620)", "-1.60 | -1.98 | 1.392 | (2.327)", "-1.05 | -1.29 | 0.598 | (1.435)", "-0.52 | -0.64 | 0.146 | (0.872)", "0.00 | 0.00 | 0.000 | (0.502)", "0.25 | 0.31 | 0.033 | 0.312", "0.50 | 0.62 | 0.129 | 0.145", "0.75 | 0.93 | 0.273 | 0.037", "1.00 | 1.24 | 0.443 | 0.000", "1.49 | 1.84 | 0.831 | 0.148", "1.97 | 2.44 | (1.412) | 0.607", "2.47 | 3.06 | (2.295) | 1.405", "2.99 | 3.69 | – | 2.605"]}, "host_crystal": {"primitive_cell_Å": ["3.1071 0.0000 0.0000", "-1.5536 2.6908 0.0000", "0.0000 0.0000 4.9789"], "supercell_matrix": [[-4, 0, 0], [1, -2, 2], [2, 5, 0]], "nearest_image_Å": 12.4, "means_over_directions_in_r²SCAN": {"optical_permittivity": 4.24, "static_permittivity": 8.23, "mean_longitudinal_optical_phonon_meV": 113}, "masses_of_one_band_and_valley_in_HSE06": {"electron": {"density_of_states": 0.3, "harmonic_mean": 0.3}, "hole": {"density_of_states": 1.6, "harmonic_mean": 0.64}}}, "notes_on_the_results": {"notes_with_values_in_HSE06_unless_they_name_another_method": ["In the search for starts v_Al–v_N(+2) had another spin within 0.1 eV, so its spin is undecided.", "In r²SCAN the search's lowest v_Al–v_N(+2) had a net spin of 2 μB, but that method's values here are at HSE06's spin.", "v_Al–v_N(+2) has opposed moments, and may be a broken-symmetry stand-in for its true spin state.", "In HSE06 the carrier moves to other atoms on the way to the valence band, and the curves follow it. Its first orbital might give a lower barrier.", "In HSE06, DD-r²SCAN, HISS and r²SCAN v_Al–v_N(+1) changes its electronic state on the way to the conduction band, probably as its remaining hole hops to the carrier's atom. Its curve is extended from before that change.", "In DD-r²SCAN the range of the hole's barrier includes an extension from a point at which two orbitals seem to mix, which tends to be too high.", "In DD-r²SCAN the carrier changes its orbital on the defect between the minima. The curves keep to one orbital, so barriers beyond that change are less sure."]}, "run_times": ["HSE06 relaxation and search for lower electronic states in our DFT code, 3 runs (158 atoms): 18 to 36 s each on one H100.", "HSE06 in our DFT code: both charges' relaxations, the points of both curves, and the searches for lower electronic states (158 atoms): 139 s on one H100.", "HSE06 relaxation of the perfect supercell, and band edges in the primitive cell, in our DFT code (160 atoms): 16 s on one H200.", "HSE06 electron–phonon couplings with the band edges in our DFT code (158 atoms): 98 s on one H100.", "DD-r²SCAN in our DFT code: both charges' relaxations, the points of both curves, and the searches for lower electronic states (158 atoms): 165 s on one H100.", "DD-r²SCAN relaxation of the perfect supercell, and band edges in the primitive cell, in our DFT code (160 atoms): 17 s on one H200.", "HISS in our DFT code: both charges' relaxations, the points of both curves, and the searches for lower electronic states (158 atoms): 164 s on one H100.", "HISS relaxation of the perfect supercell, and band edges in the primitive cell, in our DFT code (160 atoms): 34 s on one H200.", "r²SCAN in our DFT code: both charges' relaxations, the points of both curves, and the searches for lower electronic states (158 atoms): 610 s on 32 vCPUs (AMD EPYC 9755).", "r²SCAN relaxation of the perfect supercell, and band edges in the primitive cell, in our DFT code (160 atoms): 12 s on one H200."]}